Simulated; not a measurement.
{"formula": "Ag4InP10", "space_group": "R3m", "property": "relaxed structure and formation energy", "method": {"name": "r²SCAN", "program": "dft", "known_error": "On compounds other than oxides and halides in our tests, it missed measured formation enthalpies by 0.06 eV per atom and volumes by 1.6% on average. Its competing phases and elements may have used one too. Put on one zero, their energies agreed within 0.13 meV per atom in nine of ten, but about one magnetic run in fifty ended in another state."}, "notes": ["A learned potential took the relaxation's first steps, and DFT finished it. No distortion of lower symmetry was looked for, except any that an order of spins or orbitals brings, so the crystal may be unstable against one.", "The hull is built from a list of measured and predicted phases of these elements, in the same method. Most of those were relaxed by a learned potential and then loosely by DFT, which in a few left the potential's cell as it was.", "In our tests the cohesive energies of 22 transition metals missed by 0.4 eV per atom on average, and a compound carries its elements' errors in proportion.", "The states at the Fermi level are averaged over about 0.1 eV.", "A label such as Ag1 counts that element's sites, in the structure's order.", "Our list of phases has no other structure of this formula, so none was compared."], "structure": {"cell": {"a": 7.476, "c": 18.767}, "sites": [["Ag", "3a", 0, 0, 0], ["Ag", "9b", 0.1321, 0.8679, 0.4629], ["In", "3a", 0, 0, 0.5875], ["P", "3a", 0, 0, 0.1305], ["P", "9b", 0.1559, 0.8441, 0.3283], ["P", "9b", 0.1736, 0.8264, 0.8347], ["P", "9b", 0.1756, 0.8244, 0.9513]], "relaxed_in": "r²SCAN", "before_relaxation": {"source": "a guess, made by putting other elements into another crystal's structure, and relaxing or resizing it with learned potentials", "space_group": "R3m", "cell": {"a": 7.505, "c": 18.666}, "sites": [["Ag", "3a", 0, 0, 0], ["Ag", "9b", 0.1307, 0.8693, 0.4654], ["In", "3a", 0, 0, 0.5894], ["P", "3a", 0, 0, 0.1328], ["P", "9b", 0.1551, 0.8449, 0.3295], ["P", "9b", 0.174, 0.826, 0.835], ["P", "9b", 0.178, 0.822, 0.9515]]}}, "values": {"formation_energy_eV_per_atom": -0.075, "energy_above_hull_meV_per_atom": 21, "cohesive_energy_eV_per_atom": 3.26, "band_gap_eV": 0.0, "states_at_fermi_level_per_eV_per_atom": 0.35, "unenhanced_sommerfeld_coefficient_mJ_per_K2_per_mol_of_atoms": 0.82, "density_g_per_cm3": 4.69, "volume_Å3_per_atom": 20.19, "magnetic_order": "none", "dimensions_of_bonding": 3, "is_polar": true, "nearest_neighbours_Å": {"P–P": 2.19, "Ag–P": 2.45, "In–P": 2.69}, "neighbours": {"Ag1": "4 P at 2.45 Å [AgP₄ tetrahedron]", "Ag2": "3 P at 2.55 Å, 1 In at 2.90 Å and 2 Ag at 2.96 Å", "In": "3 P at 2.69 Å and 3 Ag at 2.90 Å", "P1 and P4": "3 P at 2.19 Å and 1 Ag at 2.45 Å", "P2": "2 P at 2.19 Å (108° apart), 1 Ag at 2.55 Å and 1 In at 2.69 Å", "P3": "2 P at 2.19 Å (108° apart) and 2 Ag at 2.55 Å"}, "lowest_mixture_of_other_formulas": [{"formula": "Ag3P11", "space_group": "Cm", "share_of_atoms": 0.764, "formation_energy_eV_per_atom": -0.06, "structure_is_from": "the Materials Project"}, {"formula": "InP", "space_group": "F-43m", "share_of_atoms": 0.133, "formation_energy_eV_per_atom": -0.378, "structure_is_from": "the Materials Project"}, {"formula": "Ag", "share_of_atoms": 0.103}], "energy_above_that_mixture_meV_per_atom": 21}, "notes_on_the_results": {"notes": ["Through its 4 P, Ag1 shares no corner. Through its 3 P, Ag2 shares corners with 2 Ag (Ag–P–Ag 124°) and 1 In. Through its 3 P, In shares corners with 3 Ag.", "The formation energy is relative to fcc Ag, tetragonal In and black P (measured enthalpies usually start from red P or else from white P, which lies higher).", "The relaxed crystal is itself among the listed phases, one built by analogy with a form of Cu₄SnP₁₀.", "No moments survive from a start with parallel spins.", "Its Fermi level lies about 0.6 eV below a gap of about 0.7 eV, with 1 hole between them for every 15 atoms."]}, "run_times": {"relaxation_and_ground_state": ["The learned potential PET-MAD, first guess at the structure, which DFT may not use (15 atoms): 10 s on 4 vCPUs (Intel Xeon).", "r²SCAN single point, 3 runs (15 atoms): from 14 s (5×5×5 k-mesh, light settings) to 25 s (5×5×5 k-mesh, spin-polarised, light settings) on 4 vCPUs (AMD EPYC), summing to 56 s.", "r²SCAN single point (15 atoms, 7×7×7 k-mesh): 13 s on 16 vCPUs (AMD EPYC).", "r²SCAN relaxation (15 atoms, 5×5×5 k-mesh, 6 steps): 13 s on 16 vCPUs (AMD EPYC).", "r²SCAN single point with band energies (15 atoms, 196 k-points, bands at 101 k-points): 21 s on 16 vCPUs (AMD EPYC).", "Together these used 17 vCPU-minutes."]}}